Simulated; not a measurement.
{"formula": "RaCdOTe", "space_group": "P6_3mc", "property": "spin–orbit splittings at the band edges", "method": {"name": "r²SCAN with spin–orbit coupling", "program": "dft", "known_error": "In our tests on 11 semiconductors with no atom heavier than tellurium, r²SCAN's split-off energies were typically 5% under the measured ones (in Carrier and Wei, arXiv:cond-mat/0403409), while its gaps are usually too narrow, and its spin splittings have had only one test against measurement (Sakano et al., arXiv:1205.3005)."}, "notes": ["The bands, and so the gap, were made self-consistent with spin–orbit coupling, with no atom moved.", "Coordinates of k are in the reciprocal axes of the conventional cell.", "The remaining notes are on the crystal's structure and ground state.", "Nearly all the compounds of Ra from which the hull is built are copies of like elements' compounds, so a missing competing phase is likelier than usual.", "The gap of an oxide of Zn, Cd, In or tetravalent Sn in r²SCAN+rVV10 is often half the real one.", "With spin–orbit coupling a gap in r²SCAN+rVV10 is usually too narrow, so it needn't be nearer the real one than the gap without."], "values": {"r²SCAN_gap_without_the_coupling_eV": 2.0, "r²SCAN_gap_with_the_coupling_eV": 1.75, "valence_top_at": "Γ", "conduction_bottom_at": "near k = (0.01, 0, 0)", "valence_spin_splitting_meV": 0, "valence_spin_splitting_coefficient_α_eV_Å": "under 0.05", "conduction_spin_splitting_meV": 8, "conduction_spin_splitting_coefficient_α_eV_Å": 0.45}, "structure": {"cell": {"a": 4.513, "c": 13.275}, "sites": [["Ra", "2b", "1/3", "2/3", 0], ["Cd", "2a", 0, 0, 0.2083], ["O", "2a", 0, 0, 0.0487], ["Te", "2b", "1/3", "2/3", 0.2929]], "relaxed_in": "r²SCAN+rVV10", "starting_structure": "a guess, made by putting other elements into another crystal's structure, with its cell estimated from like compounds, by learned potentials and a fit to DFT's volumes"}, "ground_state": {"method": "r²SCAN+rVV10", "program": "dft", "energy_above_hull_meV_per_atom": 0, "magnetic_order": "none"}, "notes_on_the_results": {"notes": ["Without the coupling, neither edge is a threefold level that lies clear of the other bands, so no split-off energy is given.", "Spins at the valence edge: the band's two branches lie within 1 meV of each other. Near Γ they have no splitting that is linear in k, or one with a coefficient under 0.05 eV Å.", "Spins at the conduction edge: the band's two branches lie 7.6 meV apart. The edge lies 0.008 Å⁻¹ from Γ, where time reversal makes them meet, and 2.1 meV lower than the band there. Near Γ they part by 2αk, with a linear coefficient α of 0.45 eV Å across [0 0 1] and next to nothing along it. The spins circle round the point at right angles to k, in Rashba's pattern. Their component along any one axis makes up at most 50% of their squared length, with each direction of k weighted by its splitting squared. Rashba's pattern makes up 100% of the spins' squared length, with the same weights."]}, "run_times": {"this_property": ["r²SCAN single point, 2 runs (8 atoms): 16 s (50 k-points) and 29 s (192 k-points) on 4 vCPUs (Intel Xeon).", "r²SCAN single point with band energies, 2 runs (8 atoms, 50 k-points): 20 s (bands at 3 k-points) and 51 s (bands at 45 k-points) on 4 vCPUs (Intel Xeon).", "r²SCAN+SOC single point with band energies (8 atoms, 50 k-points, with a search for the band edges over many further k-points): 96 s on 16 vCPUs (Intel Xeon).", "Together these used 33 vCPU-minutes."]}}